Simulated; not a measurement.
{"formula": "Al4Sb3As", "space_group": "P-43m", "property": "a dopant's or impurity's charge states, levels and formation energy", "of": {"defect": "C on Al's site"}, "series": ["Guests on Al's site in Al4Sb3As (P-43m)", "C on Al's site in different crystals"], "results": {"r²SCAN+rVV10": {"method": {"name": "r²SCAN+rVV10 supercell at one k-point, searched from several starting structures in PBEsol, corrected for its size, and set against HSE06's band edges, with the energies of the states that are stable or nearly so from a larger supercell of 96 atoms at four k-points", "program": "VASP 6.6.1 for the supercells and the alignment of the band edges, and our DFT code for the host's permittivities, gap in HSE06 and competing phases, with our own scripts for the search, the relaxations and the size correction", "known_error": "As it's run here, 16 levels of single donors were 0.12 eV from measured ones on average, or 39% of their mean depth. It gave no value for 4 more, which may be the harder ones. The tests of the method as it's run here weren't blind: the calculation, and our rules for which values count, were refined after results on those cases had been seen, though nothing was fitted to them. With earlier builds and no larger supercell, a blind test missed our pass mark on 20 donors, whose depths were 0.15 eV from measured ones on average (75% of the mean depth). Formation energies were checked only for 8 interstitial 3d metals in Si, and were 0.43 eV (16%) from measured ones on average, and mostly too low.", "formation_energies": "They are VASP's, all raised by 0.08 eV, which is our DFT code's difference from it on single points at a charge of +1, each with its own elements. That is because VASP's PAW files here are lighter."}, "values": {"host_band_gap_in_HSE06_eV": 1.42, "stable_charges": [1, 0, -1], "transition_levels": [{"charges": "+1/0", "above_valence_band_eV": 0.75, "below_conduction_band_eV": 0.67}, {"charges": "0/-1", "above_valence_band_eV": 1.1, "below_conduction_band_eV": 0.33}], "formation_energy_with_fermi_level_at_valence_band_top_eV": {"+1": 3.66, "0": 4.42, "-1": 5.51}, "formation_energy_with_fermi_level_in_mid_gap_eV": 4.38, "growth_for_these_energies": {"favours_the_defect": "most", "chemical_potentials_from_elements_at_0_K_eV": {"C": 0.0, "Al": -0.48}, "in_equilibrium_with": ["the phases into which the crystal would decompose, in its place", "elemental C", "elemental Sb", "solid AlSb from the Materials Project"]}, "unpaired_electrons": {"+1": 0, "0": 1, "-1": 0}}, "bader_charges": {"method": "Bader's partition of r²SCAN+rVV10's density in our DFT code, on VASP's structures and spins, in units of e. They are usually much smaller than formal charges.", "by_the_cell's_charge": {"+1": {"guest": -1.03, "atom_that_it_replaces": 1.91, "nearest_neighbours": [{"element": "Sb", "count": 3, "mean_charge": -0.92, "in_the_perfect_crystal": -1.87}, {"element": "As", "count": 1, "mean_charge": -1.14, "in_the_perfect_crystal": -2.03}]}, "0": {"guest": -0.92, "atom_that_it_replaces": 1.91, "nearest_neighbours": [{"element": "Sb", "count": 3, "mean_charge": -1.05, "in_the_perfect_crystal": -1.87}, {"element": "As", "count": 1, "mean_charge": -1.37, "in_the_perfect_crystal": -2.03}]}, "−1": {"guest": -0.85, "atom_that_it_replaces": 1.91, "nearest_neighbours": [{"element": "Sb", "count": 3, "mean_charge": -1.14, "in_the_perfect_crystal": -1.87}, {"element": "As", "count": 1, "mean_charge": -1.65, "in_the_perfect_crystal": -2.03}]}}}, "second_code": {"method": "Our DFT code repeated the stable states in r²SCAN+rVV10 as single points on VASP's structures and spins, with its own PAW files and its own energies of the elements. It then searched each for a lower electronic state, with the spin free and the atoms held. The structures, the band edges, any change in a larger supercell and any hydrogen-like estimate are taken from the first calculation, so those aren't checked.", "levels_above_valence_band": {"(+1/0)": {"VASP_eV": 0.75, "dft_eV": 0.77, "difference_as_percent_of_the_gap": 0.8}, "(0/−1)": {"VASP_eV": 1.1, "dft_eV": 1.11, "difference_as_percent_of_the_gap": 0.8}}, "formation_energy_from_the_elements_in_mid_gap": {"VASP_eV": 4.78, "dft_eV": 4.85, "difference_as_percent": 1.6}, "search_by_charge": {"+1": "It found no state more than 0.05 eV lower.", "0": "It found no state more than 0.05 eV lower.", "−1": "It found no state more than 0.05 eV lower."}}, "g0w0": {"method": "Our DFT code ran G₀W₀ from r²SCAN, without spin–orbit coupling, on the host's own cell, with a k-mesh of 4×4×4, and on the defect's closed shells, with the supercell's 48 sites and one k-point. A closed shell's quasiparticle gives the level with the atoms held, and our own code corrects that for the cell's size, taking its charge as a point. VASP's energy of the relaxation that follows is added where an electron leaves, and subtracted where one arrives. A level that takes several electrons at once is the mean of its steps. These levels weren't converged in the cell's size or checked against measurements, and a d or f level can depend strongly on the functional from which G₀W₀ starts.", "host's_gap_eV": 1.66, "levels": {"(+1/0)": {"r²SCAN+rVV10's_level_as_percent_of_HSE06's_gap": 53, "G₀W₀'s_level_above_its_valence_band_eV": 0.92, "as_percent_of_its_gap": 55, "steps": [{"from_charge": 1, "to_charge": 0, "G₀W₀'s_level_with_the_atoms_held_eV": 1.16, "r²SCAN+rVV10's_relaxation_energy_eV": 0.16, "change_in_a_larger_supercell_eV": -0.08}]}, "(0/−1)": {"r²SCAN+rVV10's_level_as_percent_of_HSE06's_gap": 77, "G₀W₀'s_level_above_its_valence_band_eV": 1.2, "as_percent_of_its_gap": 72, "steps": [{"from_charge": -1, "to_charge": 0, "G₀W₀'s_level_with_the_atoms_held_eV": 1.15, "r²SCAN+rVV10's_relaxation_energy_eV": 0.09, "change_in_a_larger_supercell_eV": -0.03}]}}}}, "HSE06": {"method": {"name": "HSE06 supercell at one k-point, with the atoms relaxed from where r²SCAN+rVV10 left them after a search in PBEsol, and corrected for its size, with r²SCAN+rVV10's changes of energy in a larger supercell of 96 atoms at four k-points", "program": "Our DFT code, after the semilocal runs in VASP 6.6.1, with our own scripts for the search, the relaxations and the size correction", "known_error": "As it's run here, 19 levels of single donors were 0.10 eV from measured ones on average, or 32% of their mean depth. It gave no value for 1 more, which may be the harder ones. The tests of the method as it's run here weren't blind: the calculation, and our rules for which values count, were refined after results on those cases had been seen, though nothing was fitted to them. With an earlier build of VASP, no larger supercell and the atoms held, a blind test missed our pass mark on 20 donors, whose depths were 0.13 eV from measured ones on average (59% of the mean depth)."}, "values": {"host_band_gap_eV": 1.42, "stable_charges": [1, 0, -1], "transition_levels": [{"charges": "+1/0", "above_valence_band_eV": 0.82, "below_conduction_band_eV": 0.6}, {"charges": "0/-1", "above_valence_band_eV": 1.1, "below_conduction_band_eV": 0.33}], "capture_of_a_carrier": {"check_of_the_relaxation_energy": {"method": "r²SCAN+rVV10 in VASP, on its own structures, corrected for each cell's size", "in_the_first_supercell_at_one_k_point_eV": 0.11, "in_96_atoms_with_four_k_points_eV": 0.14}, "charge_before": 0, "captures": "hole", "zero_phonon_line_eV": 0.82, "relaxation_energy_eV": 0.16, "mean_phonon_energy_meV": 28, "huang_rhys_factor": 5.6, "classical_barrier_to_nonradiative_capture_eV": 0.71, "emission_peak_if_radiative_eV": 0.67, "emission_width_at_300_K_eV": 0.22}}}, "DD-RSH-CAM": {"method": {"name": "DD-RSH-CAM supercell at one k-point, with the atoms relaxed from where r²SCAN+rVV10 left them after a search in PBEsol, and corrected for its size, with r²SCAN+rVV10's changes of energy in a larger supercell of 96 atoms at four k-points", "program": "Our DFT code, after the semilocal runs in VASP 6.6.1, with our own scripts for the search, the relaxations and the size correction", "known_error": "As it's run here, 20 levels of single donors were 0.15 eV from measured ones on average, or 50% of their mean depth, and mostly too deep. The tests of the method as it's run here weren't blind: the calculation, and our rules for which values count, were refined after results on those cases had been seen, though nothing was fitted to them. With an earlier build of VASP, no larger supercell and the atoms held, a blind test missed our pass mark on 17 donors, whose depths were 0.19 eV from measured ones on average (79% of the mean depth)."}, "values": {"host_band_gap_eV": 1.47, "stable_charges": [1, 0, -1], "transition_levels": [{"charges": "+1/0", "above_valence_band_eV": 0.78, "below_conduction_band_eV": 0.69}, {"charges": "0/-1", "above_valence_band_eV": 1.09, "below_conduction_band_eV": 0.38}], "capture_of_a_carrier": {"check_of_the_relaxation_energy": {"method": "r²SCAN+rVV10 in VASP, on its own structures, corrected for each cell's size", "in_the_first_supercell_at_one_k_point_eV": 0.11, "in_96_atoms_with_four_k_points_eV": 0.14}, "charge_before": 0, "captures": "hole", "zero_phonon_line_eV": 0.78, "relaxation_energy_eV": 0.16, "mean_phonon_energy_meV": 27, "huang_rhys_factor": 5.8, "classical_barrier_to_nonradiative_capture_eV": 0.64, "emission_peak_if_radiative_eV": 0.63, "emission_width_at_300_K_eV": 0.22}}}}, "formation_energy_from_the_elements_in_mid_gap": {"about": "The guest comes from its element at 0 K, and any atom that it replaces returns to its own, so no compound limits their chemical potentials. The Fermi level is in the middle of HSE06's gap, and each method has its own lowest charge there. The elements have r²SCAN's structures and magnetic orders in each method, but for weak moments and moves worth under 0.05 eV, and any change that r²SCAN found in a larger supercell is added in each. Unless it's noted otherwise, the r²SCAN and rev-vdW-DF2 values are VASP's, shifted by our DFT code's difference from it on single points in r²SCAN. The HSE06 value comes from the same code and supercells as its levels, with no dispersion forces. The rev-vdW-DF2 value comes from single points in VASP on r²SCAN's structures and spins, at each charge within 0.5 eV of the lowest in r²SCAN. HSE06's and rev-vdW-DF2's formation energies haven't been checked against measurements.", "r²SCAN+rVV10": {"program": "VASP, shifted towards our DFT code", "charge": 1, "energy_eV": 4.85}, "HSE06": {"program": "our DFT code", "charge": 1, "energy_eV": 5.05, "by_charge_with_fermi_level_at_valence_band_top_eV": {"+1": 4.34, "0": 5.16, "−1": 6.26}}, "rev-vdW-DF2": {"program": "VASP, shifted towards our DFT code", "charge": 1, "energy_eV": 4.36}, "agreement": {"on_the_sign": "they agree", "spread_eV": 0.69, "spread_as_percent_of_the_mean_size": 15}}, "explaining_quantities": {"about": "These are for the first supercell, and the charges that came out stable, except those whose energy is only an estimate. Each functional relaxes from the last one's structure, and stops once it's predicted to gain under 8 meV more (16 in r²SCAN, after its first step), so distances may be a few hundredths of an Å off its own minimum, or still the last one's. One k-point can split bonds that should be equal, by as much as 6% for a soft centre in a narrow gap, and so a splitting of that size doesn't show a real distortion. A guest's move off its site may be false too. Orbitals are Kohn–Sham ones at the supercell's one k-point, which misses the band edges, and count from that functional's own valence-band top with no correction for the cell's charge, so they aren't transition levels. The nearest atoms needn't all be bonded.", "host_band_edges_on_r²SCAN+rVV10's_structure_with_the_mean_potentials_aligned": {"r²SCAN+rVV10": {"valence_band_top_eV": 0.0, "conduction_band_bottom_eV": 1.13}, "HSE06": {"valence_band_top_eV": -0.26, "conduction_band_bottom_eV": 1.17}}, "host_static_permittivity_in_r²SCAN_principal_values": [11.3, 11.3, 11.3], "r²SCAN+rVV10": {"moments_and_shares": "within VASP's atomic spheres", "nearest_atoms_of_the_replaced_atom_Å": {"As": [2.51], "Sb": [2.65, 2.65, 2.65]}, "by_charge": {"+1": {"no_atom_moved_in_this_functional": true, "nearest_atoms_Å": {"As": [2.12], "Sb": [2.28, 2.29, 2.29]}, "guest_off_its_site_Å": 0.02, "largest_move_of_a_host_atom_Å": 0.39, "the_cell's_moment_μB": 0, "highest_filled_orbital": {"eV": -0.44, "percent_on_the_guest": 0}, "lowest_empty_orbital": {"eV": 0.81, "percent_on_the_guest": 22}}, "0": {"nearest_atoms_Å": {"As": [2.26], "Sb": [2.3, 2.3, 2.3]}, "guest_off_its_site_Å": 0.06, "largest_move_of_a_host_atom_Å": 0.33, "the_cell's_moment_μB": 1, "moment_on_the_guest_μB": 0.12, "highest_filled_orbital": {"eV": 0.63, "percent_on_the_guest": 22}, "lowest_empty_orbital": {"eV": 0.93, "percent_on_the_guest": 22}}, "-1": {"nearest_atoms_Å": {"Sb": [2.29, 2.3, 2.3], "As": [2.52]}, "guest_off_its_site_Å": 0.17, "largest_move_of_a_host_atom_Å": 0.32, "the_cell's_moment_μB": 0, "highest_filled_orbital": {"eV": 0.69, "percent_on_the_guest": 23}, "lowest_empty_orbital": {"eV": 1.58, "percent_on_the_guest": 12}}}}, "HSE06": {"moments_and_shares": "Hirshfeld's and Voronoi's, in our DFT code", "nearest_atoms_of_the_replaced_atom_Å": {"As": [2.51], "Sb": [2.65, 2.65, 2.65]}, "by_charge": {"+1": {"nearest_atoms_Å": {"As": [2.13], "Sb": [2.28, 2.28, 2.29]}, "guest_off_its_site_Å": 0.02, "largest_move_of_a_host_atom_Å": 0.39, "the_cell's_moment_μB": 0, "highest_filled_orbital": {"eV": -0.49, "percent_on_the_guest": 0}, "lowest_empty_orbital": {"eV": 1.25, "percent_on_the_guest": 12}}, "0": {"no_atom_moved_in_this_functional": true, "nearest_atoms_Å": {"As": [2.26], "Sb": [2.3, 2.3, 2.3]}, "guest_off_its_site_Å": 0.06, "largest_move_of_a_host_atom_Å": 0.33, "the_cell's_moment_μB": 1, "moment_on_the_guest_μB": 0.12, "highest_filled_orbital": {"eV": 0.77, "percent_on_the_guest": 13}, "lowest_empty_orbital": {"eV": 1.32, "percent_on_the_guest": 12}}, "-1": {"nearest_atoms_Å": {"Sb": [2.29, 2.29, 2.29], "As": [2.54]}, "guest_off_its_site_Å": 0.18, "largest_move_of_a_host_atom_Å": 0.32, "the_cell's_moment_μB": 0, "highest_filled_orbital": {"eV": 0.76, "percent_on_the_guest": 15}, "lowest_empty_orbital": {"eV": 1.92, "percent_on_the_guest": 6}}}}, "DD-RSH-CAM": {"moments_and_shares": "Hirshfeld's and Voronoi's, in our DFT code", "nearest_atoms_of_the_replaced_atom_Å": {"As": [2.51], "Sb": [2.65, 2.65, 2.65]}, "by_charge": {"+1": {"no_atom_moved_in_this_functional": true, "nearest_atoms_Å": {"As": [2.13], "Sb": [2.28, 2.28, 2.29]}, "guest_off_its_site_Å": 0.02, "largest_move_of_a_host_atom_Å": 0.39, "the_cell's_moment_μB": 0, "highest_filled_orbital": {"eV": -0.48, "percent_on_the_guest": 0}, "lowest_empty_orbital": {"eV": 1.25, "percent_on_the_guest": 11}}, "0": {"no_atom_moved_in_this_functional": true, "nearest_atoms_Å": {"As": [2.26], "Sb": [2.3, 2.3, 2.3]}, "guest_off_its_site_Å": 0.06, "largest_move_of_a_host_atom_Å": 0.33, "the_cell's_moment_μB": 1, "moment_on_the_guest_μB": 0.13, "highest_filled_orbital": {"eV": 0.67, "percent_on_the_guest": 12}, "lowest_empty_orbital": {"eV": 1.34, "percent_on_the_guest": 12}}, "-1": {"no_atom_moved_in_this_functional": true, "nearest_atoms_Å": {"Sb": [2.29, 2.3, 2.3], "As": [2.52]}, "guest_off_its_site_Å": 0.17, "largest_move_of_a_host_atom_Å": 0.32, "the_cell's_moment_μB": 0, "highest_filled_orbital": {"eV": 0.69, "percent_on_the_guest": 14}, "lowest_empty_orbital": {"eV": 1.98, "percent_on_the_guest": 5}}}}}, "structure": {"host": {"relaxed_in": "r²SCAN+rVV10", "relaxed_by": "our DFT code", "cell": {"a": 6.035}, "sites": [["Al", "4e", 0.2401, 0.2401, 0.2401], ["Sb", "3c", 0, 0.5, 0.5], ["As", "1a", 0, 0, 0]], "starting_structure": "an ordered model of a disordered alloy, made by putting other elements into a structure from the Materials Project or the Crystallography Open Database and relaxing it with the learned potential PET-OMat"}, "defect_in_r²SCAN+rVV10": {"supercell_vectors_Å": [[-6.035, -6.035, 6.035], [-6.035, 6.035, 6.035], [-6.035, 0.0, -12.07]], "the_16_nearest_atoms_from_the_guest_by_charge_Å": {"+1": [["As", -1.23, -1.22, -1.22], ["Sb", 1.34, 1.33, -1.28], ["Sb", 1.34, -1.29, 1.33], ["Sb", -1.3, 1.33, 1.33], ["Al", 0.05, -2.81, -2.83], ["Al", -2.83, -2.82, 0.05], ["Al", -2.84, 0.05, -2.82], ["Al", -0.08, 3.05, -2.83], ["Al", -2.85, 3.06, -0.08], ["Al", -0.07, -2.83, 3.08], ["Al", 3.07, -2.84, -0.08], ["Al", 3.06, -0.07, -2.87], ["Al", -2.85, -0.07, 3.09], ["Al", 0.01, 3.04, 3.03], ["Al", 3.04, 3.04, 0.03], ["Al", 3.06, 0.02, 3.04]], "0": [["As", -1.3, -1.31, -1.3], ["Sb", 1.34, 1.34, -1.29], ["Sb", 1.35, -1.29, 1.35], ["Sb", -1.3, 1.34, 1.35], ["Al", -0.04, -2.86, -2.87], ["Al", -2.87, -0.05, -2.86], ["Al", -2.87, -2.86, -0.03], ["Al", -0.08, 3.02, -2.85], ["Al", -0.08, -2.85, 3.03], ["Al", 3.03, -2.86, -0.08], ["Al", -2.87, 3.02, -0.06], ["Al", 3.03, -0.07, -2.88], ["Al", -2.88, -0.07, 3.05], ["Al", -0.03, 3.03, 3.04], ["Al", 3.03, 3.04, -0.02], ["Al", 3.05, -0.03, 3.04]], "-1": [["Sb", 1.32, -1.31, 1.33], ["Sb", 1.34, 1.33, -1.3], ["Sb", -1.3, 1.33, 1.35], ["As", -1.45, -1.48, -1.43], ["Al", -0.1, 2.95, -2.89], ["Al", -0.14, -2.89, 2.95], ["Al", 2.95, -2.9, -0.12], ["Al", -2.9, 2.95, -0.09], ["Al", 2.96, -0.11, -2.92], ["Al", -2.95, -0.2, -2.94], ["Al", -2.93, -0.1, 2.96], ["Al", -0.16, -2.97, -2.95], ["Al", -2.96, -2.97, -0.15], ["Al", -0.1, 3.01, 3.03], ["Al", 3.02, -0.12, 3.02], ["Al", 3.02, 3.02, -0.1]]}}}, "notes": {"on all the methods": ["Charges from +1 to −1 were calculated, in a supercell of 48 atoms whose images lie 10.5 Å apart. There, at one mean-value k-point, away from Γ, VASP relaxed 25 defect structures with PBEsol, and then, with r²SCAN+rVV10, the best at each charge that the defect held. A relaxation stops, often at its first step in the second functional, once it is predicted to gain under 4 meV more in the first or 8 meV in the second (16 after its first step), and that gain is counted. One that runs out of steps may have up to 50 meV left. The size correction (after Kumagai and Oba) uses a static permittivity of 11.3. Of the structures in PBEsol, 12 began from random distortions, at charges of +1, 0 and −1. Where PBEsol left other forms near the best there, the lowest few were relaxed in r²SCAN+rVV10 too. Last, two in PBEsol began from the best structure of a nearby charge. That stage found no clearly lower state that is counted.", "Only the nearest neighbours are listed, so longer bonds may be left out.", "Every value leaves out spin–orbit coupling, which in r²SCAN+rVV10 narrows the host's gap by 0.18 eV (16%).", "The host was relaxed with its symmetry kept. On a coarser k-mesh that both codes took, VASP's gap with the supercell's PAW files differs from our DFT code's in HSE06 by +0.018 eV (+1.3%), and in DD-RSH-CAM by +0.088 eV (+6.0%). The conduction-band bottom is set by our DFT code's gap, so depths below it from VASP's cells would change by as much against VASP's own.", "DD-RSH-CAM's share of exact exchange comes from the electronic permittivity in r²SCAN, and wasn't made self-consistent. Fitted to the screening in the random-phase approximation on r²SCAN's bands, its inverse range is 1.16 Å⁻¹.", "The search can still miss a lower structure. In 91 settled defects of a random sample, twelve further random starting structures at each charge that they held lowered the least energy at some Fermi level by over 0.1 eV in 11, in r²SCAN's first supercell. The median of those falls was 0.4 eV (17% of the gap), and the largest 1.9 eV. Counting unstable charges too, 27 of 424 states fell by over 0.1 eV. This record's values include no such further random structures.", "To scale any error here, 0.1 eV is 7% of this crystal's gap in HSE06. The tests and other runs of ours that the methods' notes cite mostly used earlier builds of the programs."], "on r²SCAN+rVV10": ["Aligned by the mean electrostatic potential, HSE06's valence-band top lies 0.26 eV below r²SCAN+rVV10's, and its conduction-band bottom 0.04 eV above r²SCAN+rVV10's, whose gap is 1.13 eV with the supercell's settings. Unless it is said below, a deep level stays put while those edges move, so its depth changes by that edge's shift.", "With r²SCAN+rVV10, VASP also relaxed the states that are stable or nearly so in a larger supercell, of 96 atoms whose images lie 14.8 Å apart, and corrected them likewise. That changed their energies by +0.08 eV at +1, 0.00 eV at 0 and −0.03 eV at −1. In that cell they and the perfect crystal were last relaxed with four k-points in place of one, which by itself changed their energies by up to 0.10 eV. The results include those changes, while the structures and the relaxation that follows a capture are the first cell's. Any other charge takes the change of the nearest one that was repeated. Counting from the valence-band top, the first cell alone gave (+1/0) at 0.84 eV; (0/−1) at 1.13 eV.", "At a charge of +1, it has 1 As at 2.12 Å and 3 Sb at 2.28 Å, where Al had 1 As at 2.51 Å and 3 Sb at 2.65 Å. At a charge of 0, with one unpaired electron and 44% of the atoms' spin on one C and one As, it has 1 As at 2.26 Å and 3 Sb at 2.30 Å, where Al had 1 As at 2.51 Å and 3 Sb at 2.65 Å. At a charge of −1, it has 3 Sb at 2.29 Å and 1 As at 2.52 Å, where Al had 1 As at 2.51 Å and 3 Sb at 2.65 Å.", "These energies put the crystal 26 meV per atom above its competing phases of other formulas, which is within the functional's error, so it is taken as level with them, which narrows the chemical potentials' range or fixes them.", "At a charge of 0 the defect can capture a hole from the valence-band top, which frees 0.75 eV. The atoms then move, by 2.2 amu^½ Å in mass-weighted distance, and give 0.11 eV to phonons, so the emission peaks at 0.64 eV. Of that relaxation, 0.02 eV is the correction for the cell's size, mostly for the ions' polarisation beyond it. The motion and its forces are only those within the cell. By the forces that set off that motion, the phonons' mean energy is 28 meV, and so the Huang–Rhys factor is 4.0. That makes the band 0.13 eV wide at half its height in the cold, and 0.19 eV at 300 K. The two states' parabolas cross 0.91 eV up, which is the classical barrier to capture without light. Any error in HSE06's gap passes into these energies. Stiff modes rule the phonons' mean energy, so the Huang–Rhys factor is a lower bound. In our tests of an earlier version of this method in GaN, emission peaks were 0.15 to 0.9 eV too low, or 4 to 26% of its gap.", "The chemical potentials rest on energies at 0 K in r²SCAN+rVV10, by our DFT code, of the elements, the host and any competing phases, each relaxed within its symmetry and searched for lower magnetic states in small cells. Those phases were picked from lists of known and predicted crystals by earlier calculations and learned potentials' estimates, so one may have been missed. Unmeasured cells that seem to be only the host with a little of the guest weren't counted."], "on HSE06": ["Our DFT code then relaxed the perfect cell and three of the defect's structures in HSE06, on the same lattice but without dispersion forces. The perfect cell's atoms moved by up to 0.01 Å, which gained 0.00 eV, and the defect's structures were given the same moves beforehand. The valence-band top and the gap of 1.42 eV are HSE06's by our DFT code for the crystal's own cell, whose atoms were relaxed likewise, but on a k-mesh and with its symmetry kept. That hardly changed the gap.", "At each structure's end our DFT code searched for a lower electronic state, with the net spin free. The atoms were held in that search, so it can miss a state that is lower only once they have moved. For the states that count it found none more than 0.03 eV lower.", "With r²SCAN+rVV10, VASP also relaxed the states that are stable or nearly so in a larger supercell, of 96 atoms whose images lie 14.8 Å apart, and corrected them likewise. That changed their energies by +0.08 eV at +1, 0.00 eV at 0 and −0.03 eV at −1. In that cell they and the perfect crystal were last relaxed with four k-points in place of one, which by itself changed their energies by up to 0.10 eV. HSE06 wasn't run in that cell, and its energies at those charges are given the same changes. Any other charge takes the change of the nearest one that was repeated.", "As the Fermi level rises through the gap, the defect's charge goes from +1 to 0, then −1. (+1/0) lies 0.82 eV above the valence-band top and 0.60 eV below the conduction-band bottom. (0/−1) lies 1.10 eV above the valence-band top and 0.33 eV below the conduction-band bottom.", "Counting from the valence-band top, the study from r²SCAN+rVV10's energies, in the same gap, has (+1/0) at 0.75 eV; (0/−1) at 1.10 eV.", "At a charge of +1, it has 1 As at 2.13 Å and 3 Sb at 2.28 Å, where Al had 1 As at 2.52 Å and 3 Sb at 2.65 Å. At a charge of 0, with one unpaired electron and 55% of the atoms' spin on one As, one C and three Sb, it has 1 As at 2.26 Å and 3 Sb at 2.30 Å, where Al had 1 As at 2.52 Å and 3 Sb at 2.65 Å. At a charge of −1, it has 3 Sb at 2.29 Å and 1 As at 2.54 Å, where Al had 1 As at 2.52 Å and 3 Sb at 2.65 Å.", "The defect's own relaxation in HSE06 gained 0.00 eV at +1, 0.00 eV at 0 and 0.01 eV at −1.", "At a charge of 0 the defect can capture a hole from the valence-band top, which frees 0.82 eV. The atoms then move, by 2.0 amu^½ Å in mass-weighted distance, and give 0.16 eV to phonons, so the emission peaks at 0.67 eV. Of that relaxation, 0.03 eV is the correction for the cell's size, mostly for the ions' polarisation beyond it. The motion and its forces are only those within the cell. By the forces that set off that motion, the phonons' mean energy is 28 meV, and so the Huang–Rhys factor is 5.6. That makes the band 0.15 eV wide at half its height in the cold, and 0.22 eV at 300 K. The two states' parabolas cross 0.71 eV up, which is the classical barrier to capture without light. Any error in HSE06's gap passes into these energies. Stiff modes rule the phonons' mean energy, so the Huang–Rhys factor is a lower bound. This hybrid's light, as it's calculated here, wasn't checked against measurement."], "on DD-RSH-CAM": ["Our DFT code then relaxed the perfect cell and three of the defect's structures in DD-RSH-CAM, on the same lattice but without dispersion forces. The perfect cell's atoms moved by up to 0.01 Å, which gained 0.00 eV, and the defect's structures were given the same moves beforehand. The valence-band top and the gap of 1.47 eV are DD-RSH-CAM's by our DFT code for the crystal's own cell, whose atoms were relaxed likewise, but on a k-mesh and with its symmetry kept. That hardly changed the gap. DD-RSH-CAM's share of exact exchange falls from 100% at short range to 10% at long range, which is the inverse of the crystal's electronic permittivity, and is half way between at 0.4 Å.", "At each structure's end our DFT code searched for a lower electronic state, with the net spin free. The atoms were held in that search, so it can miss a state that is lower only once they have moved. For the states that count it found none more than 0.03 eV lower.", "With r²SCAN+rVV10, VASP also relaxed the states that are stable or nearly so in a larger supercell, of 96 atoms whose images lie 14.8 Å apart, and corrected them likewise. That changed their energies by +0.08 eV at +1, 0.00 eV at 0 and −0.03 eV at −1. In that cell they and the perfect crystal were last relaxed with four k-points in place of one, which by itself changed their energies by up to 0.10 eV. DD-RSH-CAM wasn't run in that cell, and its energies at those charges are given the same changes. Any other charge takes the change of the nearest one that was repeated.", "As the Fermi level rises through the gap, the defect's charge goes from +1 to 0, then −1. (+1/0) lies 0.78 eV above the valence-band top and 0.69 eV below the conduction-band bottom. (0/−1) lies 1.09 eV above the valence-band top and 0.38 eV below the conduction-band bottom.", "Counting from the valence-band top, the study from r²SCAN+rVV10's energies, in HSE06's gap of 1.4 eV, has (+1/0) at 0.75 eV; (0/−1) at 1.10 eV. That puts (+1/0) 0.67 eV and (0/−1) 0.33 eV below HSE06's conduction-band bottom.", "At a charge of +1, it has 1 As at 2.13 Å and 3 Sb at 2.28 Å, where Al had 1 As at 2.51 Å and 3 Sb at 2.65 Å. At a charge of 0, with one unpaired electron and 56% of the atoms' spin on one As, one C and three Sb, it has 1 As at 2.26 Å and 3 Sb at 2.30 Å, where Al had 1 As at 2.51 Å and 3 Sb at 2.65 Å. At a charge of −1, it has 3 Sb at 2.29 Å and 1 As at 2.52 Å, where Al had 1 As at 2.51 Å and 3 Sb at 2.65 Å.", "The defect's own relaxation in DD-RSH-CAM gained 0.00 eV at +1, 0.00 eV at 0 and 0.00 eV at −1.", "At a charge of 0 the defect can capture a hole from the valence-band top, which frees 0.78 eV. The atoms then move, by 2.2 amu^½ Å in mass-weighted distance, and give 0.16 eV to phonons, so the emission peaks at 0.63 eV. Of that relaxation, 0.02 eV is the correction for the cell's size, mostly for the ions' polarisation beyond it. The motion and its forces are only those within the cell. By the forces that set off that motion, the phonons' mean energy is 27 meV, and so the Huang–Rhys factor is 5.8. That makes the band 0.15 eV wide at half its height in the cold, and 0.22 eV at 300 K. The two states' parabolas cross 0.64 eV up, which is the classical barrier to capture without light. Any error in DD-RSH-CAM's gap passes into these energies. Stiff modes rule the phonons' mean energy, so the Huang–Rhys factor is a lower bound. This hybrid's light, as it's calculated here, wasn't checked against measurement."]}, "run_times": ["HSE06 single point, with a search for lower states, in our DFT code, 2 runs (48 atoms): 60 to 308 s each on 8 vCPUs (AMD EPYC, Intel Xeon).", "HSE06 relaxation, with a search for lower states, in our DFT code, 4 runs (48 atoms): 180 to 914 s each on 8 vCPUs (Intel Xeon).", "HSE06 band edges of the host in our DFT code, 2 runs (8 atoms): 25 to 30 s each on 16 vCPUs (Intel Xeon).", "HSE06 relaxation of the host's own cell in our DFT code (8 atoms): 12 s on 8 vCPUs (Intel Xeon).", "DD-RSH-CAM single point, with a search for lower states, in our DFT code, 2 runs (48 atoms): 131 to 478 s each on 8 vCPUs (Intel Xeon).", "DD-RSH-CAM relaxation, with a search for lower states, in our DFT code, 4 runs (48 atoms): 367 to 1,899 s each on 8 vCPUs (Intel Xeon).", "DD-RSH-CAM band edges of the host in our DFT code, 2 runs (8 atoms): 16 to 66 s each on 16 vCPUs (AMD EPYC, Intel Xeon).", "DD-RSH-CAM relaxation of the host's own cell in our DFT code (8 atoms): 22 s on 8 vCPUs (Intel Xeon).", "HSE06 single point of a reference in our DFT code, 2 runs (1 to 4 atoms): 7 to 16 s each on 8 vCPUs (AMD EPYC).", "r²SCAN+rVV10 single point, with a search for lower states, in our DFT code, 4 runs (48 atoms): 36 to 248 s each on 8 vCPUs (AMD EPYC, Intel Xeon).", "r²SCAN+rVV10 single point of a reference in our DFT code, 2 runs (1 to 4 atoms): 4 s each on 8 vCPUs (AMD EPYC).", "G₀W₀ of the host in our DFT code (8 atoms): 25 s on 16 vCPUs (Intel Xeon).", "G₀W₀ of a doped supercell in our DFT code, 2 runs (48 atoms): 53 to 57 s each on 16 vCPUs (AMD EPYC, Intel Xeon)."]}